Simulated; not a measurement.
{"formula": "Sc2MgNi2", "space_group": "Immm", "property": "plasma frequency and Fermi velocity", "method": {"name": "r²SCAN", "program": "The DFT code and BoltzTraP2 26.3.1", "known_error": "In our tests on 28 metals, its plasma frequencies missed the measured ones by 13% in the median and were mostly too high, most of all in the magnets Fe and FeSn, at 1.7 and 2.6 times the measured."}, "notes": ["BoltzTraP2 interpolated the bands from 1106 irreducible k-points. The sums over the Fermi surface are at 300 K, without spin–orbit coupling. The plasma frequency is Drude's, unscreened. All electrons are taken to have one mean free path λ, which isn't calculated. Correlations that make electrons heavier are left out."], "caution": "The crystal's structure or ground state is in some doubt; see the notes after the results.", "structure": {"cell": {"a": 4.227, "b": 5.359, "c": 7.477}, "sites": [["Sc", "4i", 0, 0, 0.2932], ["Mg", "2b", 0, 0.5, 0.5], ["Ni", "4g", 0, 0.2834, 0]], "relaxed_in": "r²SCAN", "starting_structure": "a calculated one from the Alexandria database"}, "values": {"plasma_frequency_eV": 4.18, "rms_fermi_velocity_1e5_m_per_s": 3.94, "resistivity_times_mean_free_path_1e-16_ohm_m2": 12.1, "lowest_plasma_frequency_eV": 3.14, "highest_plasma_frequency_eV": 5.58, "resistivity_times_mean_free_path_along_best_axis_1e-16_ohm_m2": 7.32, "resistivity_times_mean_free_path_along_worst_axis_1e-16_ohm_m2": 19.9}, "ground_state": {"method": "r²SCAN", "program": "dft", "energy_above_hull_meV_per_atom": 43, "magnetic_order": "none"}, "notes_on_the_results": {"notes": ["The plasma frequency is 5.58 eV along a, 3.36 along c and 3.14 along b, with a root mean square of 4.18. On their own k-mesh, these sums have 0.73 states per eV and atom at the Fermi level.", "The resistivity times λ is 7.32 × 10⁻¹⁶ Ω m² along a, 16.1 along c and 19.9 along b, with a harmonic mean of 12.1.", "The remaining notes are on the crystal's structure and ground state.", "Another structure of this formula, one built by analogy with a form of Y₂MgNi₂, in space group P4/mbm, lies 20 meV per atom below the crystal."]}, "run_times": {"this_property": ["r²SCAN single point with band energies, 4 runs (5 atoms, 576 k-points): from 10 s (bands at 163 k-points) to 19 s (bands at 320 k-points) on 4 vCPUs (Intel Xeon), summing to 62 s.", "r²SCAN single point with band energies (5 atoms, 576 k-points, bands at 1,106 k-points): 6 s on 16 vCPUs (AMD EPYC).", "BoltzTraP2, band interpolation and Boltzmann transport, 3 runs (5 atoms, 4 bands): from 4 s (163 irreducible k-points) to 8 s (1,106 irreducible k-points) on 4 vCPUs (AMD EPYC), summing to 16 s.", "Together these used 6.8 vCPU-minutes."]}}